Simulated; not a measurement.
{"formula": "Bi3ScSe6", "space_group": "P2_1/m", "property": "spin–orbit splittings at the band edges", "method": {"name": "r²SCAN with spin–orbit coupling", "program": "dft", "known_error": "In our tests on 11 semiconductors with no atom heavier than tellurium, r²SCAN's split-off energies were typically 5% under the measured ones (in Carrier and Wei, arXiv:cond-mat/0403409), while its gaps are usually too narrow, and its spin splittings have had only one test against measurement (Sakano et al., arXiv:1205.3005)."}, "notes": ["The bands, and so the gap, were made self-consistent with spin–orbit coupling, with no atom moved.", "The crystal has an inversion, which with time reversal keeps every level twofold, so no band's spins are split.", "Coordinates of k are in the reciprocal axes of the conventional cell.", "The remaining notes are on the crystal's structure and ground state.", "The ground state's band edges weren't searched for again with spin–orbit coupling, so its gap with that may be too wide. The ground state's two gaps alone don't show whether spin–orbit coupling has inverted the bands.", "Without spin–orbit coupling, the gap in r²SCAN+rVV10 of a compound of Pb, Bi or Po can be far wider than the real one, as it is in PbTe and Bi₂Te₃.", "With spin–orbit coupling a gap in r²SCAN+rVV10 is usually too narrow, unless the bands are inverted, so it needn't be nearer the real one than the gap without."], "caution": "Some of these results are doubtful; see the notes after them.", "structure": {"cell": {"a": 11.998, "b": 4.002, "c": 11.853, "beta": 106.01}, "sites": [["Bi", "2e", 0.018, 0.25, 0.3062], ["Bi", "2e", 0.4102, 0.25, 0.8518], ["Bi", "2e", 0.6626, 0.25, 0.5791], ["Sc", "2e", 0.8193, 0.25, 0.9659], ["Se", "2e", 0.0402, 0.25, 0.9043], ["Se", "2e", 0.2102, 0.25, 0.2216], ["Se", "2e", 0.3768, 0.25, 0.0726], ["Se", "2e", 0.4082, 0.25, 0.5886], ["Se", "2e", 0.7534, 0.25, 0.1869], ["Se", "2e", 0.8786, 0.25, 0.5279]], "relaxed_in": "r²SCAN+rVV10", "starting_structure": "a calculated one from the Alexandria database"}, "values": {"r²SCAN_gap_without_the_coupling_eV": 0.94, "r²SCAN_gap_with_the_coupling_eV": 0.37, "valence_top_at": "zone-boundary point k = (0, 0, 0.5)", "conduction_bottom_at": "zone-boundary point k = (0.5, 0, 0)", "valence_spin_splitting_meV": 0, "valence_spin_splitting_coefficient_α_eV_Å": 0, "conduction_spin_splitting_meV": 0, "conduction_spin_splitting_coefficient_α_eV_Å": 0}, "ground_state": {"method": "r²SCAN+rVV10", "program": "dft", "energy_above_hull_meV_per_atom": 85, "magnetic_order": "none"}, "notes_on_the_results": {"notes": ["In so narrow a gap the coupling may have inverted the bands, which this calculation doesn't check.", "Without the coupling, neither edge is a threefold level that lies clear of the other bands, so no split-off energy is given."]}, "run_times": {"this_property": ["r²SCAN single point, 2 runs (20 atoms): 25 s (18 k-points) and 33 s (80 k-points) on 4 vCPUs.", "r²SCAN single point with band energies, 3 runs (20 atoms, 18 k-points): from 30 s (bands at 31 k-points) to 63 s (bands at 44 k-points) on 4 vCPUs, summing to 2.1 min.", "r²SCAN+SOC single point with band energies (20 atoms, 18 k-points, with a search for the band edges over many further k-points): 55 s on 16 vCPUs (AMD EPYC).", "Together these used 27 vCPU-minutes."]}}